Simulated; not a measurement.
{"material": "amorphous SiO₂/largely crystalline HfO₂ with an oxide layer of U, at 10.9×10¹⁴ cations/cm²", "family": "thinner and thicker dipole layers between amorphous silica and largely crystalline hafnia", "design": {"dopant": "U", "codopant": null, "share": 50, "cations": 12}, "added_cations_1e14_per_cm2": {"U": 10.88}, "method": "Learned potentials made this structure. NEP89 quenched the two films, and PET-MAD relaxed them, and then, with every mass set to 25 u, melted the middle of the stack at 5000 K, held it at 3200 K for 4.5 ps, cooled it to 1400 K in 9 ps and then to 100 K, and relaxed it. r²SCAN at 500 eV (PAW, Γ point, dipole correction) then relaxed it for up to 12 steps, towards 0.12 eV/Å. Atoms tagged 0 stayed where the potentials put them, and those tagged 2 moved as one body. The undoped stacks' and crystalline oxides' values were calculated beforehand in the DFT code, with the same PAW files. A threshold shift is the vacuum step of a blank, which is the same stack with a layer of HfO₂, less this stack's. The blank's layer has as many cations as this one. What HSE06 adds to the blank is taken from a blank with eight. No cell was tested for whether bonds still join the silica to the hafnia.", "check_against_measurements": "At this dose the method failed its check. With La, Al and Y, mean shifts from the blank were 0.37 V off, where predicting no shift gives 0.29, though the three came out in the measured order. From the stack with no layer, which wasn't the check's zero, they were 0.20 V off. The measured values were interpolated or scaled from other doses, and the other elements and quantities are unchecked at this one. No measured shift was compared for U.", "limits": "There is no silicon channel, gate metal or fixed charge, and the layer was put at the interface by hand. The potentials have no explicit long-range electrostatics. PET-MAD's energies favour large dipoles more than r²SCAN's do, so it probably exaggerates differences between layers. The slab's free faces can set its gap. The melt's height is fixed by an assumed volume for each oxide, which the added thickness mostly repeats.", "note": "This is one small glass. Its step scatters from glass to glass by 0.6 to 1.2 V, depending on the layer, so only the mean of many is a prediction. A state's shares are as the DFT code divides it among the atoms, and another division would give other shares.", "zero_of_the_shifts": "The blank only adds HfO₂ to HfO₂, which should shift nothing, yet its vacuum step lies 0.41 ± 0.05 V from that of the stack with no layer, for an unknown cause. So the zero of these shifts is unsure by about that much, and those from the blank were mostly more negative than the measured ones. This layer's mean shift is negative from the blank and positive from the stack with no layer, so the calculation doesn't show which way it moves a threshold.", "threshold_shift_of_all_cells_V": {"mean": -0.301, "standard_error": 0.068, "cells": 117, "mean_from_the_stack_with_no_layer": 0.096}, "r2SCAN": {"vacuum_step_hafnia_less_silica_eV": -2.148, "slab_gap_eV": 1.35, "highest_filled_state_shares": {"O": 0.84, "Si": 0.01, "Hf": 0.0, "U": 0.15}, "lowest_empty_state_shares": {"O": 0.16, "Si": 0.0, "Hf": 0.01, "U": 0.84}, "threshold_shift_V": 0.319, "largest_force_left_eV_per_angstrom": 0.663, "dopants": {"U": {"effective_coordination_number": 4.44, "oxygen_bond_angstrom": 2.002, "share_of_its_oxygens_on_Si": 0.25, "share_of_its_oxygens_on_Hf": 0.37}}, "Si_O_Si_bridges": 41, "oxygens_on_one_Si": 14, "O_O_bonds": 0}, "structure_from_the_learned_potentials": {"cell_angstrom": [10.5, 10.5, 33.0], "elements": "O Si O O O O Si O O O Si O O O Si O O Si O Si O Si O O O Si O Si Si O Si Si O O O O Si O O O O O Si O O O O O Si Si Si Si O O O O O O O O Si O O Si Si Si O O Si O Si O O Hf O Hf Hf Hf Hf O Hf O Hf Hf O O Hf O Hf O Hf O Hf O O Hf O O O Hf O Hf O O O O O O O O O O Hf O O O O O O O O O O O Hf Hf Hf O Hf O O Hf O O O O Hf O Hf O Hf O O O O O O O U O O O O O U O O O U O U O O O O O O O U O O O O U U O U U O O O U U O O U O O O O O O", "tags": "010100001001101001000101011101000010001111011110110101011011111010010011112211221221121212112222111112212221122121222111122212211112121112222121111111111111111111111111111111111111111111111111", "positions_angstrom": [[2.121, 7.28, 5.331], [6.122, 8.43, 10.05], [10.264, 1.556, 8.066], [2.868, 3.884, 14.767], [2.691, 8.242, 7.82], [8.355, 8.876, 6.886], [4.831, 10.38, 6.215], [0.05, 10.174, 6.105], [4.142, 7.277, 15.168], [6.27, 8.581, 8.454], [0.687, 0.964, 6.842], [2.336, 9.214, 14.361], [1.096, 2.873, 10.279], [10.127, 7.461, 5.702], [0.578, 8.71, 11.034], [0.096, 8.623, 8.118], [5.405, 4.219, 6.481], [6.091, 5.348, 10.114], [1.073, 3.748, 7.671], [0.381, 2.865, 8.825], [3.674, 9.359, 5.636], [8.433, 3.073, 10.283], [3.021, 3.514, 5.808], [8.284, 0.444, 12.546], [0.8, 4.905, 5.347], [5.118, 3.807, 12.47], [5.347, 4.847, 13.685], [2.599, 2.76, 13.629], [0.868, 6.426, 5.915], [9.857, 9.78, 10.69], [1.425, 3.586, 6.096], [3.498, 0.993, 8.437], [4.831, 1.484, 5.741], [4.603, 10.494, 7.807], [7.195, 9.471, 10.679], [6.742, 6.724, 6.724], [9.913, 8.779, 6.656], [4.023, 2.496, 8.04], [3.435, 0.699, 10.001], [0.48, 5.158, 11.67], [7.143, 8.653, 16.206], [9.742, 5.962, 13.907], [6.857, 8.356, 6.968], [5.041, 4.721, 11.156], [1.866, 6.399, 13.502], [9.452, 3.596, 9.148], [7.252, 4.19, 10.143], [1.055, 6.288, 7.534], [0.401, 6.324, 12.831], [5.952, 4.669, 15.18], [1.317, 7.613, 8.424], [7.897, 1.009, 18.839], [0.813, 2.128, 5.693], [1.965, 9.518, 11.25], [2.126, 0.716, 7.585], [6.612, 3.176, 15.296], [9.17, 6.416, 16.884], [6.137, 9.443, 5.972], [8.126, 1.452, 10.152], [1.148, 7.53, 10.005], [3.527, 9.913, 11.021], [9.296, 3.158, 11.688], [5.678, 0.121, 14.507], [5.452, 5.758, 7.094], [8.399, 0.024, 10.978], [3.242, 7.932, 6.303], [4.287, 6.706, 6.488], [6.509, 6.886, 10.498], [4.372, 2.923, 6.496], [5.309, 5.519, 8.701], [0.398, 3.543, 11.642], [0.081, 7.469, 19.001], [4.411, 4.39, 23.964], [7.854, 5.656, 22.33], [2.596, 3.246, 25.648], [4.346, 4.66, 26.134], [4.333, 5.648, 22.257], [9.695, 3.018, 23.577], [4.346, 9.908, 26.147], [6.1, 5.772, 25.853], [6.062, 8.186, 23.562], [9.595, 3.243, 25.652], [0.846, 4.658, 26.134], [2.522, 8.135, 23.538], [3.437, 9.752, 19.698], [2.596, 0.52, 25.851], [9.623, 8.191, 23.586], [4.345, 8.534, 27.619], [2.597, 2.921, 23.522], [7.842, 3.285, 27.606], [0.879, 0.331, 21.939], [1.723, 7.67, 16.499], [9.597, 1.992, 27.236], [2.595, 8.494, 25.664], [4.342, 3.288, 27.604], [0.847, 9.906, 26.147], [8.374, 0.808, 15.273], [9.499, 1.621, 21.966], [7.136, 5.723, 15.48], [9.385, 8.595, 20.176], [4.375, 9.641, 23.918], [7.848, 4.658, 26.137], [0.846, 6.092, 27.664], [9.476, 9.626, 22.13], [4.347, 0.849, 27.664], [6.093, 3.248, 25.65], [6.094, 8.496, 25.664], [0.941, 4.314, 23.999], [7.76, 4.407, 24.032], [0.847, 0.848, 27.665], [0.849, 3.287, 27.604], [2.658, 1.494, 21.78], [2.596, 7.239, 27.243], [9.612, 4.521, 22.305], [7.852, 6.092, 27.667], [9.596, 0.515, 25.856], [6.098, 0.521, 25.853], [0.8, 9.582, 23.937], [7.9, 1.873, 23.882], [7.776, 9.654, 24.002], [6.092, 6.781, 22.059], [9.597, 5.77, 25.849], [9.594, 8.492, 25.662], [4.346, 6.093, 27.663], [6.099, 3.01, 23.62], [7.845, 9.906, 26.149], [6.096, 1.996, 27.234], [6.098, 9.575, 21.994], [1.004, 5.454, 22.044], [7.959, 5.107, 20.274], [4.349, 1.83, 23.63], [2.597, 1.997, 27.233], [7.891, 7.116, 23.821], [2.595, 5.772, 25.848], [5.078, 0.988, 20.172], [4.585, 1.589, 16.297], [9.529, 5.681, 18.993], [7.846, 0.847, 27.669], [9.598, 7.238, 27.243], [0.846, 8.534, 27.619], [6.098, 7.241, 27.245], [2.651, 6.778, 21.941], [7.842, 8.532, 27.62], [2.566, 9.552, 22.123], [9.214, 3.376, 14.662], [4.161, 10.304, 12.425], [4.723, 5.165, 20.217], [6.204, 4.242, 22.026], [2.637, 6.196, 15.462], [6.665, 0.619, 17.877], [6.24, 1.63, 22.075], [2.883, 1.595, 18.285], [0.657, 9.579, 20.342], [0.997, 5.291, 15.822], [4.722, 0.014, 18.36], [9.25, 1.151, 18.012], [8.141, 7.505, 19.028], [0.632, 1.754, 20.059], [6.802, 7.298, 17.295], [2.654, 4.243, 22.029], [1.887, 8.585, 18.405], [2.534, 4.264, 17.649], [2.789, 1.362, 14.372], [6.378, 2.703, 12.616], [0.992, 2.276, 16.487], [5.154, 3.065, 18.446], [0.5, 5.142, 20.168], [4.312, 7.105, 23.806], [4.287, 0.28, 21.938], [3.748, 2.978, 12.495], [1.033, 10.111, 17.784], [3.728, 9.627, 16.899], [9.662, 4.072, 17.765], [6.2, 4.004, 19.742], [7.859, 0.478, 22.251], [0.883, 1.808, 23.552], [7.483, 1.695, 14.026], [3.911, 10.003, 14.517], [0.027, 7.793, 12.236], [2.853, 7.17, 18.905], [1.155, 2.891, 12.902], [9.319, 4.914, 15.7], [0.662, 1.995, 18.235], [6.534, 5.643, 18.136], [4.567, 8.781, 10.42], [3.558, 3.015, 16.826], [9.314, 7.148, 21.644], [4.744, 4.847, 16.239], [5.651, 8.634, 18.482], [7.57, 2.426, 19.61], [0.743, 7.009, 23.541], [8.127, 10.357, 20.027]]}, "structure_after_r2SCAN": {"cell_angstrom": [10.5, 10.5, 33.0], "elements": "O Si O O O O Si O O O Si O O O Si O O Si O Si O Si O O O Si O Si Si O Si Si O O O O Si O O O O O Si O O O O O Si Si Si Si O O O O O O O O Si O O Si Si Si O O Si O Si O O Hf O Hf Hf Hf Hf O Hf O Hf Hf O O Hf O Hf O Hf O Hf O O Hf O O O Hf O Hf O O O O O O O O O O Hf O O O O O O O O O O O Hf Hf Hf O Hf O O Hf O O O O Hf O Hf O Hf O O O O O O O U O O O O O U O O O U O U O O O O O O O U O O O O U U O U U O O O U U O O U O O O O O O", "tags": "010100001001101001000101011101000010001111011110110101011011111010010011112211221221121212112222111112212221122121222111122212211112121112222121111111111111111111111111111111111111111111111111", "positions_angstrom": [[2.121, 7.28, 5.331], [6.164, 8.449, 10.054], [10.264, 1.556, 8.066], [2.754, 4.017, 14.945], [2.691, 8.242, 7.82], [8.355, 8.876, 6.886], [4.831, 10.38, 6.215], [0.05, 10.174, 6.105], [4.003, 7.484, 15.165], [6.27, 8.581, 8.454], [0.687, 0.964, 6.842], [2.269, 9.483, 14.144], [1.098, 2.89, 10.296], [10.127, 7.461, 5.702], [0.614, 8.698, 11.085], [0.096, 8.623, 8.118], [5.405, 4.219, 6.481], [6.108, 5.367, 10.115], [1.073, 3.748, 7.671], [0.381, 2.865, 8.825], [3.674, 9.359, 5.636], [8.462, 3.095, 10.326], [3.021, 3.514, 5.808], [8.244, 0.461, 12.634], [0.8, 4.905, 5.347], [5.155, 3.925, 12.552], [5.393, 4.967, 13.773], [2.612, 2.892, 13.787], [0.868, 6.426, 5.915], [9.892, 9.788, 10.809], [1.425, 3.586, 6.096], [3.498, 0.993, 8.437], [4.831, 1.484, 5.741], [4.603, 10.494, 7.807], [7.246, 9.481, 10.69], [6.742, 6.724, 6.724], [9.913, 8.779, 6.656], [4.023, 2.496, 8.04], [3.434, 0.712, 10.003], [0.561, 5.146, 11.784], [7.214, 8.649, 16.403], [9.82, 5.945, 14.035], [6.857, 8.356, 6.968], [5.074, 4.802, 11.215], [1.927, 6.386, 13.623], [9.456, 3.601, 9.162], [7.265, 4.2, 10.175], [1.055, 6.288, 7.534], [0.464, 6.314, 12.928], [5.896, 4.701, 15.292], [1.317, 7.613, 8.424], [7.742, 1.063, 19.227], [0.813, 2.128, 5.693], [2.021, 9.483, 11.264], [2.126, 0.716, 7.585], [6.378, 3.146, 15.353], [9.129, 6.493, 17.116], [6.137, 9.443, 5.972], [8.179, 1.465, 10.234], [1.126, 7.535, 10.011], [3.56, 9.941, 11.025], [9.34, 3.2, 11.728], [5.666, 0.219, 14.591], [5.452, 5.758, 7.094], [8.426, 0.037, 11.062], [3.242, 7.932, 6.303], [4.287, 6.706, 6.488], [6.551, 6.902, 10.484], [4.372, 2.923, 6.496], [5.309, 5.519, 8.701], [0.453, 3.532, 11.695], [0.07, 7.556, 19.211], [4.44, 4.42, 24.317], [7.875, 5.709, 22.654], [2.601, 3.208, 26.016], [4.351, 4.623, 26.502], [4.323, 5.736, 22.633], [9.675, 3.079, 23.913], [4.351, 9.87, 26.516], [6.105, 5.735, 26.222], [6.126, 8.174, 23.931], [9.6, 3.205, 26.02], [0.851, 4.62, 26.502], [2.453, 8.233, 23.85], [3.055, 9.458, 19.344], [2.6, 0.483, 26.22], [9.657, 8.291, 23.922], [4.35, 8.496, 27.988], [2.522, 2.956, 23.87], [7.847, 3.247, 27.975], [0.87, 0.602, 21.87], [1.251, 7.982, 16.042], [9.602, 1.954, 27.604], [2.6, 8.457, 26.032], [4.347, 3.251, 27.973], [0.852, 9.868, 26.516], [8.234, 0.88, 15.385], [9.376, 1.792, 22.184], [7.162, 5.656, 15.658], [9.396, 8.672, 20.437], [4.339, 9.683, 24.28], [7.853, 4.62, 26.506], [0.85, 6.055, 28.033], [9.625, 9.79, 22.464], [4.351, 0.812, 28.033], [6.098, 3.21, 26.018], [6.098, 8.458, 26.033], [0.924, 4.304, 24.367], [7.756, 4.384, 24.353], [0.852, 0.81, 28.034], [0.854, 3.249, 27.973], [2.685, 1.666, 22.101], [2.601, 7.202, 27.612], [9.634, 4.614, 22.658], [7.856, 6.054, 28.036], [9.601, 0.477, 26.225], [6.103, 0.483, 26.222], [0.837, 9.479, 24.439], [7.879, 1.855, 24.196], [7.858, 9.651, 24.349], [6.112, 6.826, 22.422], [9.602, 5.733, 26.218], [9.599, 8.454, 26.031], [4.351, 6.056, 28.032], [6.073, 3.07, 23.955], [7.85, 9.868, 26.518], [6.101, 1.958, 27.603], [6.196, 9.627, 22.437], [1.027, 5.523, 22.348], [7.954, 5.181, 20.571], [4.304, 1.858, 24.066], [2.602, 1.959, 27.602], [7.925, 7.111, 24.184], [2.6, 5.735, 26.217], [4.698, 0.582, 20.572], [4.722, 1.56, 16.687], [9.524, 5.741, 19.254], [7.851, 0.809, 28.038], [9.602, 7.201, 27.612], [0.851, 8.496, 27.988], [6.103, 7.204, 27.613], [2.656, 6.871, 22.26], [7.846, 8.495, 27.989], [2.491, 9.694, 22.393], [9.054, 3.446, 14.867], [4.159, 10.411, 12.435], [4.692, 5.35, 20.559], [6.187, 4.282, 22.326], [2.578, 6.342, 15.611], [6.494, 0.549, 18.359], [6.143, 1.648, 22.417], [2.78, 1.567, 18.363], [0.534, 9.843, 20.408], [0.936, 5.39, 16.081], [4.506, -0.096, 18.437], [9.067, 1.344, 18.378], [8.1, 7.629, 19.256], [0.659, 1.994, 20.24], [6.871, 7.289, 17.489], [2.661, 4.323, 22.409], [1.582, 8.623, 17.938], [2.412, 4.105, 17.789], [2.972, 1.568, 14.644], [6.386, 2.791, 12.652], [0.824, 2.293, 16.576], [4.992, 3.226, 18.834], [0.465, 5.294, 20.488], [4.305, 7.187, 24.134], [4.279, 0.377, 22.479], [3.757, 3.15, 12.667], [0.684, 10.283, 17.745], [3.447, 9.706, 16.841], [9.711, 4.148, 18.023], [6.138, 4.165, 20.028], [7.865, 0.511, 22.6], [0.807, 1.829, 23.761], [7.411, 1.744, 14.08], [3.892, 10.073, 14.505], [0.114, 7.772, 12.31], [2.67, 7.064, 17.833], [1.198, 2.867, 12.976], [9.338, 4.998, 15.864], [0.565, 2.074, 18.338], [6.636, 5.598, 18.362], [4.625, 8.819, 10.47], [3.569, 2.992, 16.944], [9.234, 7.307, 21.959], [4.698, 4.96, 16.354], [5.44, 8.571, 18.404], [7.337, 2.429, 20.031], [0.721, 7.02, 23.813], [8.086, 10.4, 20.38]]}, "run_times": ["melt and quench of 2 cells with the learned potential PET-MAD, 64 runs (192 atoms): 3,184 to 7,906 s each on 4 vCPUs (AMD EPYC, Intel Xeon).", "r²SCAN relaxation, 128 runs (192 atoms): 1,016 to 10,690 s each on 16 vCPUs (AMD EPYC, Intel Xeon).", "HSE06 single point, 4 runs (192 atoms): 844 to 1,442 s each on 16 vCPUs (AMD EPYC)."]}